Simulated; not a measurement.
{"formula": "Ba13Mg2", "space_group": "P-1", "property": "Bader charges", "method": {"name": "r²SCAN, with Bader's analysis of the density", "program": "our DFT code", "known_error": "In our tests on over 100 crystals, our DFT code's and VASP's mean charges of an element differed by 0.01 e in the median, and by about 0.3 e at most, in perchlorates, where our DFT code's match a calculation with all the electrons."}, "notes": ["Sites are numbered by element in the order of the structure's list, and are given only where an element's atoms differ by 0.05 e or more.", "A Bader charge is not an oxidation state: in a salt it's usually smaller, and in an alloy it also counts how the atoms share the space.", "Our own script averages the atoms' charges, and gives any maximum of the density on a bond between two like atoms of a non-metal or metalloid to those atoms.", "Electrons between the atoms, as in an electride, count as an atom's unless the density has a maximum there."], "caution": "The crystal's structure or ground state is in some doubt; see the notes after the results.", "values": {"mean_charges_e": {"Ba": 0.26, "Mg": -1.62}, "charges_of_unlike_sites_e": {"Ba1": 0.43, "Ba2": 0.22, "Ba3": 0.04, "Ba4": 0.37, "Ba5": 0.26, "Ba6": 0.09, "Ba7": 0.49}, "mean_basin_volumes_Å3": {"Ba": 59.4, "Mg": 67.9}, "electrons_outside_the_atoms_per_formula_unit": 0.15}, "structure": {"cell": {"a": 8.416, "b": 10.644, "c": 11.71, "alpha": 62.62, "beta": 89.92, "gamma": 79.62}, "sites": [["Ba", "1a", 0, 0, 0], ["Ba", "2i", 0.0292, 0.5575, 0.6528], ["Ba", "2i", 0.1749, 1.0119, 0.64], ["Ba", "2i", 0.243, 0.6013, -0.0067], ["Ba", "2i", 0.2939, 0.117, 0.2346], ["Ba", "2i", 0.4189, 0.2127, 0.8422], ["Ba", "2i", 0.4953, 0.346, 0.416], ["Mg", "2i", 0.1897, 0.7292, 0.3233]], "relaxed_in": "r²SCAN", "starting_structure": "a calculated one from the Alexandria database"}, "ground_state": {"method": "r²SCAN", "program": "our DFT code", "energy_above_hull_meV_per_atom": 21, "magnetic_order": "antiferromagnetic", "kind_of_order_is_decided_in_this_method": false}, "notes_on_the_results": {"notes": ["The density has maxima away from the nuclei, whose 0.15 electrons per formula unit belong to no atom.", "The remaining notes are on the crystal's structure and ground state.", "The magnetic order is undecided, since the lowest states are too close to rank with confidence. Only some starts reach its moments, and DFT often gives such a metal moments that the real one lacks, so this one's may not be real."]}, "run_times": {"this_property": ["Our DFT code, r²SCAN single point with Bader charges, with its SCF unconverged (30 atoms, 60 k-points, spin-polarised): 40 min on 16 vCPUs (AMD EPYC).", "Our DFT code, r²SCAN single point with Bader charges (30 atoms, 60 k-points, spin-polarised): 47 min on 32 vCPUs (Intel Xeon).", "Together these used 36 vCPU-hours."]}}